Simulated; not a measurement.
{"material": "amorphous SiO₂/largely crystalline HfO₂ with an oxide layer of 75% Tl and 25% La", "family": "dipole layers between amorphous silica and largely crystalline hafnia", "design": {"dopant": "Tl", "codopant": "La", "share": 25}, "added_cations_1e14_per_cm2": {"La": 1.81, "Tl": 5.44}, "method": "Learned potentials made this structure. NEP89 quenched the two films, and PET-MAD relaxed them, and then, with every mass set to 25 u, melted the middle of the stack at 5000 K, held it at 3200 K for 4.5 ps, cooled it to 1400 K in 9 ps and then to 100 K, and relaxed it. r²SCAN at 500 eV (PAW, Γ point, dipole correction) then relaxed it for up to 12 steps, towards 0.12 eV/Å. Atoms tagged 0 stayed where the potentials put them, and those tagged 2 moved as one body. The undoped stacks' and crystalline oxides' values were calculated beforehand in the DFT code, with the same PAW files. A threshold shift is the vacuum step of a blank, which is the same stack with a layer of HfO₂, less this stack's.", "check_against_measurements": "This method missed its check: for six elements, differences between mean shifts were 0.32 V off, where 0.25 was allowed and predicting no change gives 0.44. That supports a large change's direction, and not its size. The other quantities are unchecked. No measured shift was compared for Tl.", "limits": "There is no silicon channel, gate metal or fixed charge, and the layer was put at the interface by hand. The potentials have no explicit long-range electrostatics. PET-MAD's energies favour large dipoles more than r²SCAN's do, so it probably exaggerates differences between layers. The slab's free faces can set its gap. The melt's height is fixed by an assumed volume for each oxide, which the added thickness mostly repeats.", "note": "This is one small glass. Its step scatters from glass to glass by 0.6 to 1.2 V, depending on the layer, so only the mean of many is a prediction. A state's shares are as the DFT code divides it among the atoms, and another division would give other shares.", "zero_of_the_shifts": "The blank only adds HfO₂ to HfO₂, which should shift nothing, yet its vacuum step lies 0.26 ± 0.05 V from that of the stack with no layer, for an unknown cause. So the zero of these shifts is unsure by about that much, and those from the blank were mostly more negative than the measured ones.", "threshold_shift_of_all_cells_V": {"mean": -1.09, "standard_error": 0.087, "cells": 125, "mean_from_the_stack_with_no_layer": -0.82}, "r2SCAN": {"vacuum_step_hafnia_less_silica_eV": -0.602, "slab_gap_eV": 3.013, "highest_filled_state_shares": {"O": 0.58, "Si": 0.0, "Hf": 0.04, "Tl": 0.37, "La": 0.0}, "lowest_empty_state_shares": {"O": 0.34, "Si": 0.01, "Hf": 0.04, "Tl": 0.44, "La": 0.16}, "threshold_shift_V": -0.687, "largest_force_left_eV_per_angstrom": 0.071, "dopants": {"La": {"effective_coordination_number": 4.71, "oxygen_bond_angstrom": 2.389, "share_of_its_oxygens_on_Si": 0.0, "share_of_its_oxygens_on_Hf": 1.0}, "Tl": {"effective_coordination_number": 3.56, "oxygen_bond_angstrom": 2.641, "share_of_its_oxygens_on_Si": 0.37, "share_of_its_oxygens_on_Hf": 0.84}}, "Si_O_Si_bridges": 46, "oxygens_on_one_Si": 5, "O_O_bonds": 0}, "structure_from_the_learned_potentials": {"cell_angstrom": [10.5, 10.5, 29.0], "elements": "O O O Si O Si Si Si Si O O O Si O O Si O O Si O Si O O Si O Si O Si O Si O O O O O Si O O Si O Si O O O O O O Si O O O O O O O Si O Si Si Si Si O Si O O O O O Si O O O O Hf O Hf Hf O O O O O O O O O Hf Hf O O O Hf O Hf O O O O Hf O Hf O O O Hf O Hf Hf O O O O Hf Hf Hf O Hf Hf O Hf O O O Hf Hf Hf O O O Hf O Hf O O O O O O O O Hf O O O O Tl La O O O La O O Tl Tl Tl Tl Tl", "tags": "10100111100101111100001100001000111111010101001000010001111010110101010022122122122221112121112222212211211121221221111211112212122111212111122211111111111111", "positions_angstrom": [[2.872, 5.25, 10.187], [8.64, 5.703, 7.481], [1.863, 9.692, 9.006], [5.654, 4.928, 6.671], [6.681, 10.021, 8.78], [6.179, 1.044, 9.068], [1.039, 5.472, 13.868], [2.848, 6.413, 11.362], [1.613, 4.816, 9.218], [6.353, 4.644, 8.117], [8.553, 8.902, 7.362], [2.191, 1.936, 12.581], [1.719, 0.686, 8.462], [8.509, 0.596, 11.906], [9.304, 6.058, 11.377], [9.548, 10.038, 11.275], [4.964, 0.864, 10.129], [0.526, 10.493, 11.686], [2.967, 1.622, 5.893], [2.766, 3.223, 5.582], [8.082, 9.222, 8.86], [2.188, 3.916, 7.95], [7.912, 7.815, 9.698], [1.868, 0.885, 11.412], [8.873, 7.211, 5.334], [7.969, 4.474, 8.328], [9.904, 9.843, 5.322], [2.728, 4.519, 6.535], [10.148, 4.699, 13.49], [0.227, 0.651, 5.863], [0.451, 7.987, 6.703], [4.494, 1.259, 5.399], [6.943, 7.071, 12.029], [9.243, 10.032, 9.673], [8.287, 4.462, 9.853], [2.783, 8.422, 9.241], [1.702, 1.518, 9.884], [0.193, 2.22, 14.622], [8.563, 2.838, 5.94], [3.087, 10.298, 11.498], [8.208, 5.837, 5.91], [7.244, 1.927, 9.968], [2.876, 1.287, 7.487], [5.62, 8.01, 14.148], [8.455, 3.114, 7.554], [5.592, 3.574, 5.806], [1.852, 5.943, 12.509], [9.53, 8.482, 6.149], [0.432, 0.506, 7.478], [6.58, 5.996, 5.863], [1.726, 0.815, 5.2], [2.214, 7.674, 10.562], [4.114, 5.325, 6.797], [0.811, 6.047, 8.489], [7.326, 1.817, 5.524], [8.318, 7.346, 11.205], [5.489, 9.269, 11.84], [4.485, 9.955, 10.784], [5.563, 7.796, 12.56], [1.43, 6.865, 7.237], [7.869, 2.014, 11.475], [1.761, 5.754, 6.086], [9.537, 4.521, 10.881], [0.465, 4.211, 10.202], [8.563, 4.352, 5.254], [4.294, 6.851, 12.022], [5.712, 1.647, 7.638], [4.29, 8.879, 9.576], [5.797, 2.002, 6.067], [9.182, 8.569, 11.871], [2.737, 7.598, 7.868], [9.898, 2.016, 5.559], [8.102, 3.006, 21.986], [9.576, 10.005, 23.371], [0.429, 2.291, 17.834], [9.577, 3.005, 23.371], [1.738, 8.255, 22.268], [6.897, 8.418, 20.139], [0.371, 4.753, 23.738], [2.851, 6.505, 21.983], [8.21, 1.65, 15.299], [5.572, 6.507, 21.789], [8.43, 1.256, 23.799], [3.179, 4.755, 23.797], [8.1, 6.508, 21.987], [4.434, 2.84, 14.663], [2.346, 1.365, 18.275], [0.211, 9.833, 19.648], [0.371, 8.256, 23.741], [4.442, 7.968, 19.473], [5.571, 10.006, 21.79], [5.437, 9.981, 19.691], [1.261, 1.131, 20.079], [0.548, 6.464, 19.604], [0.325, 3.004, 21.783], [5.619, 1.255, 23.746], [2.853, 3.006, 21.982], [8.431, 8.258, 23.8], [4.325, 3.004, 23.373], [9.663, 8.035, 19.326], [6.988, 1.257, 22.275], [3.178, 1.256, 23.796], [4.042, 8.476, 16.593], [6.396, 1.285, 20.064], [6.99, 4.756, 22.273], [6.961, 6.875, 17.978], [2.918, 8.462, 18.267], [5.884, 9.157, 15.95], [0.322, 10.004, 21.784], [6.853, 4.671, 20.172], [0.323, 6.506, 21.784], [8.432, 4.758, 23.798], [5.87, 6.453, 19.59], [6.986, 8.257, 22.276], [1.74, 4.754, 22.268], [1.758, 6.823, 18.033], [5.581, 3.145, 19.361], [8.006, 8.626, 18.28], [6.185, 2.855, 17.467], [4.322, 10.005, 23.374], [4.735, 5.06, 18.792], [0.756, 6.778, 14.759], [9.676, 5.251, 18.839], [8.91, 3.087, 13.991], [1.739, 1.256, 22.267], [9.576, 6.506, 23.37], [5.682, 0.433, 15.371], [5.62, 4.755, 23.743], [6.286, 9.746, 17.925], [4.323, 6.504, 23.373], [5.574, 3.005, 21.789], [2.358, 2.476, 14.557], [7.449, 4.048, 14.936], [3.72, 2.549, 19.047], [3.178, 8.255, 23.795], [1.624, 8.335, 20.151], [0.37, 1.256, 23.738], [3.66, 10.375, 18.873], [7.056, 2.5, 12.759], [1.403, 4.722, 20.178], [6.248, 2.354, 15.559], [2.85, 10.006, 21.983], [8.099, 10.006, 21.987], [5.618, 8.255, 23.748], [7.969, 8.833, 16.244], [5.632, 5.603, 16.15], [9.951, 3.177, 19.67], [2.351, 1.368, 16.211], [9.164, 3.104, 11.687], [9.128, 10.456, 18.57], [10.053, 0.737, 16.355], [1.317, 9.894, 17.927], [2.026, 4.417, 14.612], [4.855, 3.657, 12.353], [2.715, 4.592, 17.61], [2.359, 8.613, 14.557], [8.681, 7.077, 14.558], [9.978, 4.841, 16.563]]}, "structure_after_r2SCAN": {"cell_angstrom": [10.5, 10.5, 29.0], "elements": "O O O Si O Si Si Si Si O O O Si O O Si O O Si O Si O O Si O Si O Si O Si O O O O O Si O O Si O Si O O O O O O Si O O O O O O O Si O Si Si Si Si O Si O O O O O Si O O O O Hf O Hf Hf O O O O O O O O O Hf Hf O O O Hf O Hf O O O O Hf O Hf O O O Hf O Hf Hf O O O O Hf Hf Hf O Hf Hf O Hf O O O Hf Hf Hf O O O Hf O Hf O O O O O O O O Hf O O O O Tl La O O O La O O Tl Tl Tl Tl Tl", "tags": "10100111100101111100001100001000111111010101001000010001111010110101010022122122122221112121112222212211211121221221111211112212122111212111122211111111111111", "positions_angstrom": [[2.865, 5.243, 10.124], [8.64, 5.703, 7.481], [1.85, 9.696, 9.003], [5.654, 4.928, 6.671], [6.681, 10.021, 8.78], [6.146, 1.018, 9.038], [0.783, 5.473, 13.567], [2.845, 6.402, 11.275], [1.563, 4.79, 9.216], [6.353, 4.644, 8.117], [8.553, 8.902, 7.362], [2.05, 1.964, 12.505], [1.719, 0.686, 8.462], [8.352, 0.537, 11.837], [9.32, 6.166, 11.184], [9.472, 10.038, 11.259], [4.939, 0.871, 10.12], [0.448, 10.498, 11.682], [2.967, 1.622, 5.893], [2.766, 3.223, 5.582], [8.082, 9.222, 8.86], [2.188, 3.916, 7.95], [7.827, 7.85, 9.683], [1.785, 0.874, 11.371], [8.873, 7.211, 5.334], [7.969, 4.474, 8.328], [9.904, 9.843, 5.322], [2.728, 4.519, 6.535], [10.063, 4.614, 12.822], [0.227, 0.651, 5.863], [0.451, 7.987, 6.703], [4.494, 1.259, 5.399], [6.928, 7.068, 12.013], [9.26, 10.021, 9.646], [8.373, 4.447, 9.848], [2.772, 8.43, 9.225], [1.658, 1.523, 9.861], [-0.165, 2.173, 14.422], [8.563, 2.838, 5.94], [3.037, 10.323, 11.482], [8.208, 5.837, 5.91], [7.223, 1.928, 9.833], [2.876, 1.287, 7.487], [5.436, 7.916, 14.05], [8.455, 3.114, 7.554], [5.592, 3.574, 5.806], [1.899, 5.97, 12.474], [9.53, 8.482, 6.149], [0.432, 0.506, 7.478], [6.58, 5.996, 5.863], [1.726, 0.815, 5.2], [2.197, 7.685, 10.539], [4.114, 5.325, 6.797], [0.811, 6.047, 8.489], [7.326, 1.817, 5.524], [8.291, 7.369, 11.161], [5.44, 9.26, 11.812], [4.441, 9.972, 10.773], [5.51, 7.756, 12.458], [1.43, 6.865, 7.237], [7.765, 1.965, 11.347], [1.761, 5.754, 6.086], [9.578, 4.52, 11.062], [0.473, 4.19, 10.241], [8.563, 4.352, 5.254], [4.317, 6.791, 11.863], [5.712, 1.647, 7.638], [4.268, 8.911, 9.554], [5.797, 2.002, 6.067], [9.11, 8.593, 11.881], [2.737, 7.598, 7.868], [9.898, 2.016, 5.559], [7.535, 2.955, 21.707], [9.009, 9.954, 23.092], [-0.088, 2.223, 17.556], [9.011, 2.954, 23.092], [1.172, 8.204, 21.989], [6.365, 8.378, 19.863], [-0.195, 4.702, 23.46], [2.285, 6.454, 21.704], [7.82, 1.6, 15.07], [5.006, 6.456, 21.51], [7.864, 1.206, 23.52], [2.612, 4.704, 23.518], [7.533, 6.458, 21.708], [4.056, 2.908, 14.542], [1.853, 1.322, 18.05], [-0.292, 9.778, 19.393], [-0.196, 8.205, 23.462], [3.926, 7.912, 19.162], [5.004, 9.955, 21.511], [4.904, 9.937, 19.433], [0.719, 1.091, 19.809], [0.026, 6.426, 19.297], [-0.242, 2.954, 21.504], [5.053, 1.204, 23.467], [2.287, 2.955, 21.704], [7.864, 8.207, 23.521], [3.758, 2.953, 23.094], [9.136, 7.983, 19.07], [6.422, 1.206, 21.996], [2.611, 1.205, 23.517], [3.565, 8.487, 16.291], [5.879, 1.23, 19.812], [6.423, 4.706, 21.994], [6.418, 6.903, 17.653], [2.421, 8.425, 17.96], [5.451, 9.19, 15.73], [-0.244, 9.953, 21.505], [6.35, 4.635, 19.889], [-0.244, 6.455, 21.505], [7.865, 4.707, 23.52], [5.365, 6.413, 19.284], [6.42, 8.206, 21.997], [1.174, 4.703, 21.989], [1.253, 6.793, 17.734], [5.085, 3.098, 19.134], [7.503, 8.616, 18.045], [5.774, 2.78, 17.275], [3.756, 9.954, 23.095], [4.24, 5.006, 18.501], [0.289, 6.748, 14.39], [9.201, 5.198, 18.433], [8.552, 3.006, 13.84], [1.173, 1.205, 21.988], [9.009, 6.455, 23.092], [5.272, 0.434, 15.061], [5.053, 4.704, 23.464], [5.795, 9.761, 17.679], [3.756, 6.453, 23.094], [5.008, 2.954, 21.51], [2.002, 2.483, 14.451], [7.05, 4.003, 14.717], [3.232, 2.487, 18.818], [2.611, 8.204, 23.516], [1.099, 8.276, 19.866], [-0.196, 1.206, 23.46], [3.127, 10.316, 18.63], [6.836, 2.438, 12.559], [0.854, 4.681, 19.885], [5.852, 2.348, 15.37], [2.284, 9.955, 21.705], [7.533, 9.956, 21.708], [5.052, 8.204, 23.469], [7.575, 8.928, 16.026], [5.03, 5.578, 15.792], [9.403, 3.122, 19.382], [1.968, 1.287, 16.017], [9.041, 2.967, 11.6], [8.636, 10.432, 18.333], [9.616, 0.578, 16.106], [0.798, 9.841, 17.649], [1.576, 4.414, 14.501], [4.581, 3.498, 12.108], [2.192, 4.524, 17.456], [1.879, 8.617, 14.247], [8.22, 6.95, 14.596], [9.634, 4.628, 16.258]]}, "run_times": ["melt and quench of 2 cells with the learned potential PET-MAD, 64 runs (158 atoms): 2,806 to 4,915 s each on 4 vCPUs (AMD EPYC, Intel Xeon).", "r²SCAN relaxation, 125 runs (158 atoms): 82 to 870 s each on 16 vCPUs (AMD EPYC, Intel Xeon).", "HSE06 single point, 4 runs (158 atoms): 416 to 994 s each on 16 vCPUs (AMD EPYC, Intel Xeon)."]}